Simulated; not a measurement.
{"step": "Co(CO)3(NO)* → Co(CO)2(NO)* + CO*", "covered_by": "CO*, 4 in the cell, or 3.4 a nm²", "face": "CoSi(100)", "about": "Part of a network of reactions for the thermal atomic layer deposition of CoSi on itself. The slab was cut from the crystal at rev-vdW-DF2's lattice (a = 4.419 Å), and is 7.5 Å thick, with its lowest 50% of atoms held and Co and Si outermost. In rev-vdW-DF2 it had the lowest surface energy, by only 1 to 3%, of 29 endings of 6 low-index faces that aren't polar, each in its smallest cell, at chemical potentials midway between those of the film's equilibria with its two neighbouring solids. In rev-vdW-DF2's tests of this slab with Cl, CO and an adatom, a finer k-mesh than the energies' moved an energy of adsorption by up to 0.008 eV (0.5%), a wider cell (where the site was the same) by 0.005 eV (0.3%), and more held layers by 0.01 eV (0.7%), where the percentages are of those energies' mean size. The clean slab has no moment in rev-vdW-DF2, but r²SCAN+rVV10 has a magnetic state that is 20 meV an atom lower, which isn't used.", "method": "Plane-wave PAW DFT in our DFT code. rev-vdW-DF2 made the structures and vibrations, from starts that learned potentials proposed, and r²SCAN+rVV10, optB88-vdW and RPBE are single points on those structures. optB88-vdW is close kin to rev-vdW-DF2, so their agreement shows little. RPBE has no dispersion, so it binds large fragments too weakly, to the slab and to each other. A star marks what is adsorbed. Energies are electronic, with no zero-point energy unless they say so. PET-MAD ran with D3 dispersion. The slab is Co48Si48, with its lowest 48 atoms held, in a cell of 1.17 nm² by 25 Å, with a dipole correction. Its k-mesh is 2×2 shifted for structures and 3×3 for energies, which are extrapolated from a Gaussian smearing of 0.2 eV. Each energy had a search for lower electronic states. rev-vdW-DF2's also tested for a magnet, and the other methods have spin only where it found one. In a bond or a structure the slab's atoms are marked (s) and the layer's (l), and z is from the slab's highest atom under the layer alone. Atoms count as bonded within 1.22 times the sum of their covalent radii plus 0.1 Å, and hollows of different stacking aren't told apart. Wavenumbers are with the slab held still, so by the reduced mass the stretch of a bond to one of its atoms is too low, by up to about half where that atom is much the lighter. The layer is held still too, so the stretch of a heavy atom's bond to one of its light atoms can be several times too low. The layer's copies are spectators, and whatever the equation names is added to them. Every structure has that same count, which stay whole on the slab but are arranged anew, and its energy is taken against the layer alone, as its own search arranged it, which needn't be the lowest way. What is added can squeeze the spectators into the rest of a small cell, which can cost more than on a wide face at this coverage. Only a metal atom that is added, bare or in a complex, may bond to spectators, and not if one of its ligands is their like. Any other bond to one counts as another species, and so as another step. Whether such a layer would form, or last at a process's temperature, isn't tested here. Each reactant and product is at its lowest found, in a cell of its own with the whole layer. But Co(CO)3(NO)* was sought by landing the free molecule, so a lower form may lie behind a barrier. A path may pass through such a form, and the values still count from the given one.", "the_layer_alone_in_rev-vdW-DF2": {"copies_by_their_bonds": {"C to 1 Co": 4}}, "search": "The learned potential PET-MAD began 18 scans and 40 guesses with the bonds half made, tried tops in 64 further arrangements of the spectators, and refined the lowest. DFT tried 4 of its lowest paths, and a lower one may exist. Moves between sites, of the spectators too, are taken to be faster than the step.", "known_errors": ["Against 15 barriers of small molecules on Ru, Rh, Ir and NiAl, derived from measurements (three are those of functionals that match molecular beams, one of them RPBE), the mean absolute error was 0.41 eV (46% of the mean size) in rev-vdW-DF2, 0.50 (55%) in r²SCAN+rVV10, 0.35 (39%) in optB88-vdW and 0.16 (18%) in RPBE. On average rev-vdW-DF2 put the 7 from the gas 0.56 eV (77%) too low, the 5 splittings on the surface 0.29 eV (31%) too low and the 3 recombinations 0.28 eV (22%) too high. In rev-vdW-DF2, 29 differences between them of over 0.2 eV (0.87 on average) were 58% off, and 86% had the right sign. So rev-vdW-DF2 missed our pass mark (0.2 eV and 25%, with differences under 50% off and 85% right in sign). RPBE met it. Trends between faces are barely tested. No measured case had a halogen, a precursor or a large ligand, or was on Mo or a silicide.", "In all 26 whole reactions that were checked against tabulated enthalpies (of metal halides, carbonyls and RuO₄), all four methods put the way from the gaseous precursor to the film too far uphill, by a mean 1.6 to 1.9 eV a molecule (47% to 57% of the mean size). Their spread doesn't show this error, and how it's shared among the steps is unknown.", "That check is of clean faces. Among spectators only two values were checked, water's binding among O on Ru and CO's barrier to burning among O on Rh (with 0.44 of a layer, against the measured 0.5), and the mean absolute error was 0.18 eV (20% of the mean size) in rev-vdW-DF2, 0.33 (37%) in r²SCAN+rVV10, 0.18 (21%) in optB88-vdW and 0.27 (30%) in RPBE. These are too few for a pass.", "A lower arrangement may exist. A fragment that is no step's reactant has seldom had such a start.", "Of 161 random states and tops on covered faces, a search twice as long from another seed found one lower by over 0.1 eV for 29 (18%), by 1.12 eV at most, and only a higher one for 25. It found one for 1 of the 2 that had none.", "In 14 random cases with no spin in the narrower cells, VASP's r²SCAN+rVV10 gave the saddles' heights over their two ends within 0.008 eV of this program's on average (1.0% of their mean size), and 0.04 eV at worst."], "outcome": "On the lowest proposed path DFT found no saddle, and its start relaxed straight to the products. The top is no stationary point: DFT relaxed it with its reacting coordinates held where PET-MAD's path was highest, and with springs on any other bond within the adsorbate that was about to part. Its distances from the slab were held too, as a first relaxation slid away from that point or was otherwise unsound.", "top_above_the_reactants_eV": {"covered": {"rev-vdW-DF2": 0.09, "r²SCAN+rVV10": 0.0, "optB88-vdW": 0.06, "RPBE": 0.36, "range": "0.36 eV, 282% of their mean size (0.09 eV without RPBE)"}}, "top_above_the_free_molecule_eV": {"covered": {"rev-vdW-DF2": -1.92, "r²SCAN+rVV10": -2.43, "optB88-vdW": -2.0, "RPBE": 0.17, "range": "2.60 eV, 160% of their mean size (0.51 eV without RPBE)", "signs": "differ, but only by RPBE's"}}, "entrance": "PET-MAD pressed the molecule through the layer onto the slab and lifted it off in several ways, and DFT relaxed only the highest point of the lowest one or two, with the height of its centre held and springs that keep its bonds from stretching far, which can raise it. A point whose layer then moved by over 0.8 Å is passed over, so the easiest way in may be lower. It lay 4.4 Å from the slab, and at -0.21 eV against the free molecule in rev-vdW-DF2. So no clear barrier over the gas was seen, but the potential may hide one further in.", "rates": {"about": "By transition-state theory, at kT/h over the highest in free energy of the top and the two sides, with no tunnelling, diffusion or count of equivalent paths. Where two fragments meet, a constant is per site, and is to be multiplied by both coverages. The adsorbate's atoms vibrate harmonically on a rigid slab, with imaginary modes and those under 50 cm⁻¹ raised to that, which understates the entropy of what is loosely bound. They leave out the layer's own vibrations and the entropy of its arrangements. The products apart have no energy here, so no rise to them is counted.", "°C": [200, 300, 400], "forward": {"rev-vdW-DF2_zero_point_change_to_the_top_eV": -0.03, "rev-vdW-DF2_prefactor_over_the_top_at_300_°C_per_s": "3.3e+12", "log10_rate_constant_per_s": {"rev-vdW-DF2": [11.9, 12.0, 12.1], "r²SCAN+rVV10": [12.7, 12.7, 12.7], "optB88-vdW": [12.2, 12.2, 12.3], "RPBE": [9.0, 9.6, 10.1], "range": [3.7, 3.1, 2.6], "range_without_RPBE": [0.8, 0.7, 0.6]}}, "from_the_gas": {"about": "Of an ideal gas that is trapped at every collision, and then either leaves or takes this step, on 15 sites a nm². It assumes a free way to where the path begins, which may be a ready hole in the layer, so the real chance may be orders of magnitude lower.", "collisions_per_site_and_s_at_10_Pa": [6100.0, 5600.0, 5100.0], "log10_chance_per_collision_if_the_way_in_is_free": {"rev-vdW-DF2": [0.0, 0.0, 0.0], "r²SCAN+rVV10": [0.0, 0.0, 0.0], "optB88-vdW": [0.0, 0.0, 0.0], "RPBE": [-8.8, -8.4, -8.0], "range": [8.8, 8.4, 8.0], "range_without_RPBE": [0.0, 0.0, 0.0]}}}, "in_rev-vdW-DF2": {"apart": {"Co(CO)3(NO)*": "Co to 1 Co and 1 Si; C to 1 Co; N to 1 Co; O to 1 Si", "CO*": "C to 1 Co"}, "along_the_path": {"top": {"eV_against_the_top_on_the_structures_mesh": 0.0, "parting_Co1–C2_Å": 2.65, "bonded": "Co to 1 Co and 1 Si; C to 1 Co; N to 1 Co and 1 Si; O to 1 Co and 1 Si"}, "after": {"eV_against_the_top_on_the_structures_mesh": -2.94, "parting_Co1–C2_Å": 3.21, "bonded": "Co to 2 Co and 1 Si; C to 1 Co (×2); N to 1 Co and 2 Si; O to 1 Co and 2 Si"}}, "at_the_top": {"bonds_to_the_slab_Å": {"Co1–Si(s)": [2.37], "Co1–Co(s)": [2.57], "C2–Co(s)": [1.75], "N8–Si(s)": [1.76], "N8–Co(s)": [1.93], "O9–Si(s)": [1.74], "O9–Co(s)": [2.02]}, "own_bonds_Å": {"C2–O3": 1.16, "Co1–C4": 1.75, "C4–O5": 1.16, "Co1–C6": 1.76, "C6–O7": 1.15, "Co1–N8": 1.9, "N8–O9": 1.59}, "bader_charge_e": -2.05, "bader_charges_e": {"Co1": 0.55, "C2": 0.83, "O3": -1.11, "C4": 0.87, "O5": -1.08, "C6": 0.99, "O7": -1.08, "N8": -1.03, "O9": -0.98}, "work_function_eV": {"the_layer_alone": 5.53, "with_it": 5.59}, "wavenumbers_cm-1": "16i 38 52 58 101 108 119 156 160 260 331 358 366 391 411 419 451 468 496 506 530 571 578 779 1949 1985 2047", "to_the_nearest_spectators_Å": ["O9–C(l) 2.82", "O5–O(l) 3.08", "O5–O(l) 3.37"], "structure_Å": "Co1 0.00 0.00 1.60; C2 -2.07 1.66 1.72; O3 -2.21 2.13 2.77; C4 -1.03 -1.20 2.35; O5 -1.67 -1.96 2.94; C6 0.66 0.43 3.17; O7 1.09 0.68 4.20; N8 1.35 0.98 0.68; O9 2.71 0.15 0.72; Co(s) 0.36 0.49 -0.90; Si(s) -1.20 -1.09 -0.13; Co(s) -2.09 1.20 0.03; Si(s) 2.01 2.49 0.07; Si(s) 2.52 -0.60 -0.84; Co(s) 4.36 1.16 0.12; C(l) 4.93 1.58 1.72; O(l) -1.81 -5.03 2.90; O(l) -5.03 -1.76 2.90"}}, "notes": ["The clean face's top is no saddle.", "Past the top further bonds part, to give CoN(CO)2* + CO* + O*, so the path doesn't end at the equation's products."], "doubts": ["Some of these results are doubtful; see the notes after them."], "notes_on_the_results": {"doubts": ["In rev-vdW-DF2 1 of 7 starts of Co(CO)3(NO)* didn't stay as they were. The lowest of those became CoN(CO)2* + CO* + O*, 2.31 eV below the given state, which may be short-lived.", "On PET-MAD 15 of 56 starts of Co(CO)3(NO)* broke up, so it may split where it reaches the slab, as most of those starts put it in a ready hole in the layer. Its state is only the lowest that stayed whole."]}, "run_times": ["a search for a fragment's layers with the learned potential PET-MAD (132 atoms): 5,881 s on 16 vCPUs (AMD EPYC).", "anneals by molecular dynamics, and relaxations with a learned potential, and not DFT (104 atoms): 109 s on one shared H100.", "relaxations with a learned potential, and not DFT (104 atoms): 1 s on one shared H100.", "rev-vdW-DF2 relaxation of a slab in our DFT code, 5 runs (104 atoms): 105 to 596 s each on 16 vCPUs (AMD EPYC, Intel Xeon).", "rev-vdW-DF2 single point on a slab in our DFT code, with a search for lower electronic states, 3 runs (104 to 113 atoms): 33 to 728 s each on 16 vCPUs (AMD EPYC).", "a search for a fragment's poses with the learned potential PET-MAD (105 atoms): 2,188 s on 16 vCPUs (AMD EPYC).", "a search for a step's saddles with the learned potential PET-MAD, 2 runs (105 to 113 atoms): 1,780 to 3,642 s each on 16 vCPUs (AMD EPYC, Intel Xeon).", "a search for a fragment's poses among spectators with the learned potential PET-MAD (113 atoms): 1,710 s on 16 vCPUs (Intel Xeon).", "rev-vdW-DF2 search for a saddle and its ends in our DFT code, with the learned potential PET-MAD choosing the steps, 2 runs (113 atoms): 1,114 to 9,133 s each on 16 vCPUs (AMD EPYC, Intel Xeon).", "r²SCAN+rVV10 single point on a slab in our DFT code, with a search for lower electronic states, 2 runs (104 to 113 atoms): 180 to 232 s each on 16 vCPUs (AMD EPYC).", "optB88-vdW single point on a slab in our DFT code, with a search for lower electronic states, 2 runs (104 to 113 atoms): 65 to 113 s each on 16 vCPUs (AMD EPYC, Intel Xeon).", "RPBE single point on a slab in our DFT code, with a search for lower electronic states, 2 runs (104 to 113 atoms): 71 to 92 s each on 16 vCPUs (AMD EPYC, Intel Xeon).", "rev-vdW-DF2 relaxation of a held top in our DFT code, with the learned potential PET-MAD choosing the steps (113 atoms): 262 s on 16 vCPUs (AMD EPYC).", "rev-vdW-DF2 force constants of an adsorbate by finite differences in our DFT code, 2 runs (113 atoms): 457 to 1,685 s each on 16 vCPUs (AMD EPYC, Intel Xeon)."]}